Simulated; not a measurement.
{"formula": "Cr4CoIr3", "space_group": "I4/mmm", "property": "magnetic ground state among collinear orders", "method": {"name": "r²SCAN", "program": "dft", "known_error": "On metals of V to Ni other than oxides and halides in our tests, it told rightly whether a magnet has a net moment or is an antiferromagnet in 82 of 96, made strong magnets' net moments 14% too large on average, and gave moments to 13 of 22 that have no magnetic order. Its competing phases and elements may have used any of our builds. Put on one zero, their energies agreed within 0.13 meV per atom in nine of ten, but about one magnetic run in fifty ended in another state."}, "notes": ["The moments are spins alone, and a site's is that within a sphere whose radius is about 0.4 of its atom's shortest bond.", "The values with spin–orbit coupling rest on a further run, with no atom moved and the spins started along c. All the others leave it out.", "r²SCAN puts the magnetic metals Cr, Fe and Co too low in energy beside many of their compounds, so one that has been made can seem unstable, most of all where that element is among its competing phases.", "Plain r²SCAN's moments in the antiferromagnetic metals that we tested were about right where the measured ones are large, but 1 to 2 μB too high where those are about 2 μB or less. Plain r²SCAN also gives moments, small or large, to many metals that have no magnetic order.", "r²SCAN's large moments on Cr made several metals' volumes over 5% too large in our tests."], "caution": "Some of these results are doubtful; see the notes after them.", "values": {"magnetic_order": "antiferromagnetic", "kind_of_order_is_decided_in_this_method": true, "net_moment_μB_per_formula_unit": 0.0, "site_moments_μB": {"Cr": [2.64, -2.64, 2.5, -2.5], "Co": [1.07, -1.07]}, "with_spin_orbit": {"sizes_of_spin_moments_μB": {"Cr": {"from": 2.48, "to": 2.63}, "Co": 1.01}}, "without_it_on_the_same_k_points": {"sizes_of_spin_moments_μB": {"Cr": {"from": 2.5, "to": 2.64}, "Co": 1.02}}, "list_of_orders": [{"order": "the ground state's order (spins opposed in half of the Co–Cr pairs at 2.62 Å, all of the Cr–Cr pairs at 2.67 Å, none at 3.62 Å and none at 3.77 Å)", "energy_meV_per_magnetic_atom": -235}, {"order": "spins opposed in half of the Co–Cr pairs at 2.62 Å, all of the Cr–Cr pairs at 2.67 Å, none at 3.62 Å and 1/5 at 3.77 Å", "energy_meV_per_magnetic_atom": -213}, {"order": "spins opposed in half of the Co–Cr pairs at 2.62 Å, all of the Cr–Cr pairs at 2.67 Å, all at 3.62 Å and none at 3.77 Å (1.5 μB on Co)", "energy_meV_per_magnetic_atom": -205}, {"order": "Co opposed to Cr (spins opposed in all of the Co–Cr pairs at 2.62 Å, none of the Cr–Cr pairs at 2.67 Å, none at 3.62 Å and none at 3.77 Å)", "energy_meV_per_magnetic_atom": 0}]}, "structure": {"cell": {"a": 3.772, "c": 14.788}, "sites": [["Cr", "8g", 0, 0.5, 0.1225], ["Co", "2a", 0, 0, 0], ["Ir", "2b", 0, 0, 0.5], ["Ir", "4e", 0, 0, 0.2494]], "relaxed_in": "r²SCAN", "starting_structure": "a calculated one from the Alexandria database"}, "ground_state": {"method": "r²SCAN", "program": "dft", "energy_above_hull_meV_per_atom": 72}, "notes_on_the_results": {"notes": ["By their coarse meshes of k-points, the list's energies can be several meV off.", "Spins are opposed in half of the Co–Cr pairs at 2.62 Å and in all of the Cr–Cr pairs at 2.67 Å. The spins form alternating (100) layers, 1.9 Å apart.", "This is the lowest state found from 27 collinear starts. The list's distances and energies, per Cr or Co atom, are from rougher runs with fewer k-points, on one structure close to the final one. With the two compared states relaxed and with the full k-points, this state lies 270 meV per Cr or Co atom below the state that parallel spins led to. Some spins of a parallel start turned over by themselves, so there is no relaxed parallel state to compare with. The list leaves out further states, from −98 up.", "In its magnetic order, a distortion shifts atoms by up to 0.01 Å, which is averaged out in the structure that is given."]}}